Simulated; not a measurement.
{"film": "amorphous In–Ti oxide (In:Ti = 5:1)", "atoms_in_a_cell": {"In": 50, "Ti": 10, "O": 95}, "method": "Plane-wave PAW calculations in our DFT code, on periodic amorphous cells of 52 to 72 metal atoms, which a learned potential quenched and r²SCAN relaxed. The other methods are single points there, and the nuclei are at rest. DD-PBE0 has 1/ε∞ of exact exchange, and HISS is a double range-separated hybrid. DD-RSH-CAM has Thomas and Fermi's range here, counting any filled outer d shells, which isn't fitted to ε(q) as the published method's is. In the gaps that share is 0.24 and that range 1.26 Å⁻¹, while for ε∞ DD-PBE0's share is 1.11 over r²SCAN's ε∞ of the cell. The structures are from the one k-point (¼, ¼, ¼), and the levels and masses from a 2×2×2 mesh that includes Γ. Permittivities are by perturbation theory, with the field on a shifted 2×2×2 mesh in r²SCAN, and at that one k-point in DD-PBE0, which lowered a hybrid's ε∞ by 1% in a cell of InGaZnO₄. The middle of the smooth cutoff is at 540 eV, or 510 in the hybrids and 570 in TASK, and the ageing's trials were at 330.", "film's_making": "The film is modelled by 6 cubic and periodic cells of 155 atoms, with no surface and no hydrogen of their own. They're fully oxidised (In at +3, Ti at +4), so no cation dopes them, and they have no carriers. A learned potential cooled each from a melt, at 30 K/ps from 1,900 to 700 K, at no pressure. Its cations began mixed at random, and cells so small can't show whether they would separate. 1 more of this film's cells was dropped for beginning to crystallise. r²SCAN relaxed the cells to zero pressure, though a cube keeps a shear stress, mostly of 1 to 2 GPa, and aged them: it put a vacancy (neutral, and +2) or a proton at each O, or a hydride beside each metal atom, relaxed, undid that and relaxed again, and kept forms that were over 0.04 eV lower with no O–O or metal–metal bond. A wider search can still find lower ones. A sputtered or ALD film isn't made so, and its structure may differ.", "definitions": "The gap is from the highest filled level to the lowest empty one. The former is a localised tail state, so it isn't a Tauc gap. An edge's zero is the electrostatic potential within 0.5 Å of the O nuclei, less the free atom's, as a mean. It depends on the PAW datasets, so only changes between films in one method mean anything. Those aren't band offsets, since the zero moves with O's neighbours, as a core level does. The mass is the mean of three at the conduction band's minimum, with no carriers. The ions' part is harmonic and at fixed strain, and one soft mode can raise it greatly, so a film's is its cells' median. A metal atom is bonded to each O within 2.65 Å for In and 2.55 Å for Ti. The number of atoms that a state is spread over is the inverse of the sum of their shares' squares. Bragg strength is the mean of the three largest |⟨exp(ik·r)⟩|², and crystal-like atoms are counted by Steinhardt's q₆, each for the more ordered of the cations and the anions. A cell that passed 0.35 or 25% was dropped.", "known_errors": "The following tests are of the same methods in amorphous In–Ga–Zn oxides, and not in this film. In one cell of InGaZnO₄, Γ alone gave gaps within 0.05 eV (1.1%) of this mesh's in r²SCAN, TASK, HSE06, PBE0, DD-RSH-CAM and G₀W₀, and finer meshes raised r²SCAN's ε∞ by 0.4%. G₀W₀'s gap there, at Γ, was 21% wider from HSE06 than from r²SCAN. Before any ageing, eight cells of InGaZnO₄ that were three times as large had mean gaps at Γ 11 ± 4% narrower in r²SCAN and 7 ± 2% in HSE06 than eight of 168 atoms (with standard errors). So the gap isn't converged in size, probably since a larger cell holds a deeper tail state. In r²SCAN those cells were 1.3 ± 0.8% denser, and their mean bonds 0.1 to 0.2% longer. For ten cells drawn at random across the films, r²SCAN in VASP (at 600 eV, with its own PAW datasets) gave gaps at Γ 1.2 to 2.7% narrower than our DFT code's, and pressures of 0.8 to 1.1 GPa, which our DFT code's stiffnesses turn into 0.8 to 1.2% more volume. With harder datasets, at 750 eV and Γ alone, one of them had −0.6 GPa.", "lab_check": "Measured amorphous oxides with Sn, Si or Mg were compared with the nearest of our films, or with a mean of two. Films with W, Al, Hf or any other added cation weren't checked, nor were any masses, edges or permittivities. Four densities, of In–Si and In–Sn oxides, were 7.2% off in r²SCAN (root mean square), and their changes by 60% of the measured ones, which misses our bars of 5 and 50%. In–Si's three were 5 to 9% too high and In–Sn's 4% too low, but they were measured in different ways. With no bar set, ours were 16 and 21% denser than an ALD Sn–Zn oxide and SnO₂ from solution. The peaks of nine In–O, Sn–O and Zn–O bond lengths were 0.8% off (root mean square), within our bar of 2%. Against six measured gaps of oxides with Sn or Mg, HSE06's were 17 to 45% too narrow (31% on average), which misses our bar of 15%, r²SCAN's 63% and TASK's 36%, while DD-RSH-CAM's were on average 18% too wide. HISS's and DD-PBE0's were 12 and 15% off, either way (root mean squares). No method gave the changes from film to film better than guessing none, though the papers' ways of reading a gap differ by about as much as their films do. A measured gap is an extrapolated onset, which leaves out the tail states that set these.", "cell": 3, "structure_in_r²SCAN": {"cube's_side_Å": 12.5482, "positions_Å": ["In 0.769 1.902 5.597", "In 7.072 7.906 7.175", "In 12.146 12.476 1.886", "In 5.016 10.461 4.675", "In 3.242 1.147 2.947", "In 6.725 0.960 4.724", "In 8.165 11.176 2.679", "In 3.070 2.796 12.459", "In 9.875 5.696 8.204", "In 11.032 2.757 8.041", "In 3.918 6.183 12.217", "In 1.867 10.796 9.747", "In 10.596 7.067 11.345", "In 4.233 4.414 9.297", "In 1.949 4.269 3.479", "In 0.614 4.400 9.914", "In 2.207 8.855 6.728", "In 4.490 8.104 9.531", "In 8.271 4.619 4.308", "In 8.749 0.302 9.588", "In 11.353 10.721 11.058", "In 0.673 7.569 3.808", "In 1.309 7.471 9.698", "In 2.952 12.092 6.182", "In 11.279 3.134 1.883", "In 1.127 5.718 6.906", "In 2.187 10.446 3.232", "In 8.861 9.208 9.549", "In 8.324 8.867 0.311", "In 1.915 8.551 0.210", "In 9.909 3.857 11.469", "In 10.201 7.584 5.221", "In 7.156 4.003 7.492", "In 11.630 9.044 8.058", "In 10.291 6.261 1.961", "In 11.407 9.324 1.848", "In 2.743 12.089 0.174", "In 7.875 2.079 2.114", "In 5.013 3.990 2.916", "In 5.896 12.459 0.722", "In 11.402 4.580 5.175", "In 3.972 7.248 2.780", "In 6.899 2.779 11.046", "In 7.151 5.826 1.129", "In 9.163 10.886 6.367", "In 4.402 2.921 5.970", "In 11.969 12.226 8.080", "In 0.140 1.540 11.163", "In 7.113 7.962 3.560", "In 10.114 1.060 4.701", "Ti 4.516 6.122 5.904", "Ti 6.003 10.668 9.967", "Ti 2.325 1.412 8.593", "Ti 4.739 0.821 10.139", "Ti 5.317 9.437 0.558", "Ti 0.417 5.407 0.387", "Ti 7.251 6.043 10.251", "Ti 6.354 0.386 7.635", "Ti 12.292 10.852 5.252", "Ti 9.477 0.961 0.046", "O 9.160 3.721 7.967", "O 5.662 12.182 5.973", "O 6.572 8.021 1.392", "O 8.276 6.298 2.966", "O 3.555 11.942 4.114", "O 11.841 10.889 0.544", "O 7.225 4.827 11.816", "O 0.136 12.189 10.164", "O 4.481 4.608 7.213", "O 8.986 6.835 0.414", "O 2.175 12.144 8.129", "O 3.271 3.409 1.937", "O 1.074 8.975 2.115", "O 10.949 12.081 6.040", "O 1.712 2.194 3.794", "O 4.356 10.844 1.118", "O 2.209 6.351 3.321", "O 8.133 7.909 5.350", "O 11.016 4.894 0.378", "O 11.505 3.091 10.251", "O 11.174 2.548 5.797", "O 2.124 5.442 8.840", "O 5.300 6.345 10.309", "O 3.892 4.552 4.612", "O 11.911 4.769 7.972", "O 5.410 12.011 11.258", "O 4.995 5.697 1.515", "O 10.299 4.497 3.346", "O 11.480 1.454 3.167", "O 10.812 9.431 5.962", "O 9.705 5.620 5.919", "O 9.312 0.172 1.687", "O 0.999 3.969 12.078", "O 0.373 10.486 7.226", "O 11.787 10.895 3.460", "O 0.203 9.306 10.055", "O 11.722 7.449 0.643", "O 3.561 4.418 11.255", "O 5.359 6.932 4.341", "O 6.743 1.237 9.397", "O 2.819 1.661 6.523", "O 7.017 3.980 2.428", "O 1.633 1.304 0.005", "O 0.963 12.236 5.258", "O 9.816 12.236 11.368", "O 0.938 4.135 5.472", "O 0.285 4.582 2.157", "O 9.289 9.496 2.089", "O 6.693 4.735 5.617", "O 7.753 10.962 10.113", "O 4.923 2.153 11.377", "O 7.005 10.538 0.767", "O 10.372 0.902 8.530", "O 3.711 10.172 6.270", "O 2.913 7.608 10.979", "O 2.809 6.833 6.079", "O 8.919 2.126 10.903", "O 4.987 2.090 4.059", "O 4.048 2.135 8.753", "O 8.388 2.308 4.221", "O 12.245 6.552 5.391", "O 8.598 12.074 4.660", "O 9.913 9.126 11.438", "O 7.676 7.728 10.724", "O 11.120 7.694 3.301", "O 6.398 4.115 9.428", "O 10.356 7.631 8.960", "O 12.530 6.221 10.862", "O 8.424 9.386 7.549", "O 2.782 9.080 8.784", "O 3.954 8.123 0.833", "O 5.284 9.386 11.284", "O 11.411 1.411 0.337", "O 7.355 1.340 0.176", "O 5.196 11.894 8.716", "O 0.419 1.597 7.686", "O 10.500 10.648 8.959", "O 5.152 7.223 7.200", "O 2.139 10.376 11.789", "O 1.098 9.383 4.886", "O 1.901 6.435 0.554", "O 6.055 9.229 8.790", "O 6.791 9.990 3.823", "O 8.009 12.307 7.507", "O 9.418 5.528 10.359", "O 1.597 2.509 9.855", "O 6.727 0.298 2.695", "O 9.401 2.885 0.907", "O 3.810 9.190 3.491", "O 7.697 6.221 8.356", "O 0.665 7.654 7.702", "O 3.004 0.262 10.332", "O 4.099 0.968 1.062", "O 6.302 2.088 6.694", "O 1.687 12.105 2.084"], "greatest_shear_stress_from_being_held_cubic_GPa": 1.5}, "network_in_r²SCAN": {"percent_of_atoms_by_their_number_of_bonds": {"In": {"5": 36, "6": 64}, "Ti": {"5": 40, "6": 60}, "O": {"2": 1, "3": 42, "4": 57}}, "bonds'_quartiles_Å": {"In–O": [2.113, 2.165, 2.247], "Ti–O": [1.854, 1.956, 2.101]}, "percent_of_linked_polyhedra_that_share": {"a corner": 69, "an edge": 30, "a face": 1}, "radius_of_a_cell's_widest_void_to_the_nuclei_Å": 2.3, "Bragg_strength": 0.29, "percent_of_crystal-like_atoms": 15, "mean_Bader_charges_e": {"In": 1.95, "Ti": 2.29, "O": -1.27}}, "edge_states_in_HSE06": {"highest_filled": {"atoms_that_it_is_spread_over": 15, "percent_on": {"In": 5, "Ti": 2, "O": 93}}, "lowest_empty": {"atoms_that_it_is_spread_over": 130, "percent_on": {"In": 43, "Ti": 2, "O": 55}}}, "warnings_on_these_values": ["permittivities: soft_polar_mode", "DD-PBE0's ε∞: coarse_field_mesh"], "values": {"gap, in eV": {"r²SCAN": 1.8, "TASK": 2.71, "HSE06": 2.72, "HISS": 3.63, "DD-PBE0": 3.33, "DD-RSH-CAM": 4.03}, "valence edge against a reference at the O atoms, in eV": {"r²SCAN": -10.58, "TASK": -11.14, "HSE06": -11.27, "HISS": -12.3, "DD-PBE0": -11.61, "DD-RSH-CAM": -12.35}, "conduction edge against a reference at the O atoms, in eV": {"r²SCAN": -8.79, "TASK": -8.43, "HSE06": -8.55, "HISS": -8.67, "DD-PBE0": -8.27, "DD-RSH-CAM": -8.32}, "electron's effective mass, in m₀": {"r²SCAN": 0.279, "TASK": 0.335, "HSE06": 0.29}, "optical permittivity ε∞": {"r²SCAN": 4.65, "DD-PBE0": 4.25}, "ions' part of the static permittivity": {"r²SCAN": 14.5}, "density, in g/cm³": {"r²SCAN": 6.5}, "mean In–O bond, in Å": {"r²SCAN": 2.186}, "mean Ti–O bond, in Å": {"r²SCAN": 1.978}, "mean number of bonds of In": {"r²SCAN": 5.64}, "mean number of bonds of Ti": {"r²SCAN": 5.6}, "mean number of bonds of O": {"r²SCAN": 3.56}}, "ageing_in_r²SCAN": {"trials": 773, "distinct_lower_forms_found,_summed_over_their_rounds": 7, "lower_forms_taken": 2, "each_cell's_fall_in_energy_eV": [1.0], "like_trials_afterwards_at_random_sites": 24, "falls_of_over_0.04_eV_in_those": []}, "note_on_the_runs": "A run of the ageing, or of its test, holds up to about 50 relaxations, of which only the longest gives the steps and atoms below. A figure in a warning there is one run's.", "run_times": ["anneals by molecular dynamics, and relaxations with a learned potential, and not DFT, 3 runs (155 atoms): 73 to 585 s each on one shared H100.", "r²SCAN relaxation of the atoms and the volume, in our DFT code, 3 runs (155 atoms): 32 to 68 s each on 16 vCPUs (AMD EPYC, Intel Xeon).", "rough r²SCAN relaxations that age the cell, in our DFT code, 258 runs (154 to 156 atoms): 201 to 1,580 s each on 8 vCPUs (AMD EPYC, Intel Xeon).", "r²SCAN relaxations of the ageing's lower forms, in our DFT code, 2 runs (155 atoms): 80 to 204 s each on 16 vCPUs (AMD EPYC, Intel Xeon).", "permittivities by perturbation theory, in r²SCAN and then DD-PBE0, in our DFT code (155 atoms): 69 s on one H100.", "single points in r²SCAN, TASK, HSE06, HISS, DD-PBE0, DD-RSH-CAM, with the search for lower states, in our DFT code (155 atoms): 172 s on one H100.", "effective masses by perturbation theory, in r²SCAN, TASK and HSE06, in our DFT code (155 atoms): 381 s on 32 vCPUs (AMD EPYC).", "r²SCAN relaxations that test the cell's ageing, in our DFT code (154 atoms): 1,234 s on 16 vCPUs (AMD EPYC)."]}